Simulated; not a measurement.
{"formula": "Gd5Ge3C", "space_group": "P6_3/mcm", "property": "magnetic ground state among collinear orders", "method": {"name": "r²SCAN", "program": "dft", "known_error": "On compounds whose moments are Gd's in our tests, it told rightly whether a magnet has a net moment or is an antiferromagnet in 74 of 88, and gave a net moment to 14 of the 68 antiferromagnets. Its competing phases and elements may have used any of our builds. Put on one zero, their energies agreed within 0.13 meV per atom in nine of ten, but about one magnetic run in fifty ended in another state."}, "notes": ["The moments are spins alone, and a site's is that within a sphere whose radius is about 0.4 of its atom's shortest bond.", "A label such as Gd1 counts that element's sites, in the structure's order.", "r²SCAN can choose the wrong magnetic order in a metal."], "caution": "Some of these results are doubtful; see the notes after them.", "structure": {"cell": {"a": 8.622, "c": 6.506}, "sites": [["Gd", "4d", "1/3", "2/3", 0], ["Gd", "6g", 0.2209, 0, 0.25], ["Ge", "6g", 0.5892, 0, 0.25], ["C", "2b", 0, 0, 0]], "relaxed_in": "r²SCAN", "starting_structure": "a calculated one from the Open Quantum Materials Database"}, "values": {"magnetic_order": "antiferromagnetic", "kind_of_order_is_decided_in_this_method": true, "net_moment_μB_per_formula_unit": 0.0, "site_moments_μB": {"Gd1": [7.21, -7.21], "Gd2": [6.97, -6.97], "Ge": [0.04, -0.04], "C": [0.19, -0.19]}, "list_of_orders": [{"order": "the ground state's order (spins opposed in none of the Gd1–Gd1 pairs at 3.25 Å, none of the Gd2–Gd2 pairs at 3.30 Å, none at 3.77 Å and 1/3 of the Gd1–Gd2 pairs at 3.83 Å)", "energy_meV_per_magnetic_atom": -2.7}, {"order": "spins opposed in none of the Gd1–Gd1 pairs at 3.25 Å, 2/3 of the Gd2–Gd2 pairs at 3.30 Å, 2/3 at 3.77 Å and 1/3 of the Gd1–Gd2 pairs at 3.83 Å", "energy_meV_per_magnetic_atom": -2.0}, {"order": "spins opposed in none of the Gd1–Gd1 pairs at 3.25 Å, 2/3 of the Gd2–Gd2 pairs at 3.30 Å, 1/3 at 3.77 Å and 1/6 of the Gd1–Gd2 pairs at 3.83 Å", "energy_meV_per_magnetic_atom": -0.5}, {"order": "parallel spins", "energy_meV_per_magnetic_atom": 0}, {"order": "spins opposed in all of the Gd1–Gd1 pairs at 3.25 Å, 2/3 of the Gd2–Gd2 pairs at 3.30 Å, 1/3 at 3.77 Å and half of the Gd1–Gd2 pairs at 3.83 Å", "energy_meV_per_magnetic_atom": 21}]}, "ground_state": {"method": "r²SCAN", "program": "dft", "energy_above_hull_meV_per_atom": 39}, "notes_on_the_results": {"notes": ["By their coarse meshes of k-points, the list's energies can be several meV off.", "Spins are parallel out to 3.77 Å, and opposed in 1/3 of the Gd1–Gd2 pairs at 3.83 Å and in 2/3 of the Gd1–Gd1 pairs at 4.98 Å.", "This is the lowest state found from 13 collinear starts. The list's distances and energies, per Gd, are from rougher runs with fewer k-points, on the structure relaxed from parallel spins. With the two compared states relaxed and with the full k-points, this state lies 4.7 meV per Gd below parallel spins. The list leaves out further states, from +6.5 up.", "In its magnetic order, a distortion strains the crystal by up to 0.3% and shifts atoms by up to 0.04 Å, which is averaged out in the structure that is given."]}}